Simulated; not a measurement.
{"formula": "SrCoGe2", "space_group": "Cmcm", "property": "Bader charges", "method": {"name": "r²SCAN, with Bader's analysis of the density", "program": "our DFT code", "known_error": "In our tests on over 100 crystals, our DFT code's and VASP's mean charges of an element differed by 0.01 e in the median, and by about 0.3 e at most, in perchlorates, where our DFT code's match a calculation with all the electrons."}, "notes": ["A Bader charge is not an oxidation state: in a salt it's usually smaller, and in an alloy it also counts how the atoms share the space.", "Our own script averages the atoms' charges, and gives any maximum of the density on a bond between two like atoms of a non-metal or metalloid to those atoms.", "Electrons between the atoms, as in an electride, count as an atom's unless the density has a maximum there.", "The remaining notes are on the crystal's structure and ground state.", "r²SCAN puts the magnetic metals Cr, Fe and Co too low in energy beside many of their compounds, so one that has been made can seem unstable, most of all where that element is among its competing phases."], "caution": "The crystal's structure or ground state is in some doubt; see the notes after the results.", "values": {"mean_charges_e": {"Sr": 1.33, "Co": -0.43, "Ge": -0.45}, "mean_basin_volumes_Å3": {"Sr": 18.9, "Co": 14.8, "Ge": 21.9}}, "structure": {"cell": {"a": 3.912, "b": 11.647, "c": 6.818}, "sites": [["Sr", "4c", 0, 0.0549, 0.25], ["Co", "4c", 0, 0.7828, 0.25], ["Ge", "8f", 0, 0.3279, 0.0546]], "relaxed_in": "r²SCAN", "starting_structure": "a guess, made by putting other elements into a known structure and scaling its cell"}, "ground_state": {"method": "r²SCAN", "program": "our DFT code", "energy_above_hull_meV_per_atom": 84, "magnetic_order": "antiferromagnetic", "kind_of_order_is_decided_in_this_method": false}, "notes_on_the_results": {"notes": ["The remaining notes are on the crystal's structure and ground state.", "The crystal's relaxation moved far from the starting structure.", "Another structure of this formula, one built by analogy with a form of SrNiGe₂, in space group Cmcm too but with its atoms arranged differently, lies 22 meV per atom below the crystal.", "The magnetic order is undecided, since the lowest states are too close to rank with confidence. Only some starts reach its moments, and DFT often gives such a metal moments that the real one lacks, so this one's may not be real."]}, "run_times": {"this_property": ["Our DFT code, r²SCAN single point with Bader charges (16 atoms, 270 k-points, spin-polarised): 42 s on 16 vCPUs (AMD EPYC)."]}}